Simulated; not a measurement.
{"formula": "Mo3RhB3", "space_group": "Cmcm", "property": "vacancy", "of": {"defect": "B vacancy", "site": ["B", "8f", 0, 0.4066, 0.6112], "charge": 0}, "method": {"name": "r²SCAN supercell, relaxed in a fixed cell", "program": "dft", "known_error": "In 25 pure metals the vacancy's energy was 0.3 eV from the measured one on average and up to 1.1 eV off; no alloy or metallic compound was checked, and of magnetic compounds only two oxides, whose O vacancies were 0.3 and 0.9 eV too high."}, "notes": ["It is in a supercell of 84 atoms that repeats every 9.2 Å.", "In the compound the chemical potential of B is at most its element's, and wherever it is lower, the vacancy costs less by as much.", "An element's sites are numbered in the order in which the structure lists them."], "values": {"formation_energy_with_its_atom_put_in_its_element_eV": 1.49, "the_same_with_no_atom_moved_eV": 1.7, "element_as": "α-rhombohedral B (space group R-3m)", "change_of_net_moment_muB": 0.0}, "structure": {"cell": {"a": 3.185, "b": 8.633, "c": 11.091}, "sites": [["Mo", "4c", 0, 0.0009, 0.25], ["Mo", "8f", 0, 0.2857, 0.1141], ["Rh", "4a", 0, 0, 0], ["B", "4c", 0, 0.7085, 0.25], ["B", "8f", 0, 0.4066, 0.6112]], "relaxed_in": "r²SCAN", "starting_structure": "a guess, made by putting other elements into another crystal's structure, and relaxing or resizing it with learned potentials"}, "ground_state": {"method": "r²SCAN", "program": "dft", "energy_above_hull_meV_per_atom": 29, "magnetic_order": "none"}, "notes_on_the_results": {"notes": ["Of the sites that DFT relaxed, the cheapest is B2.", "Relaxing moves the nearest atoms: 1 B by 0.01 Å inwards; 2 Rh by 0.11 Å inwards.", "A learned potential (PET-OMat) gave DFT its first guesses, and found no other low minimum by pushing the atoms around this vacancy. Also relaxed: B1, 0.45 eV higher (its largest move is Mo's 0.05 Å). That comparison is only on the relaxation's coarser k-points."]}, "run_times": {"this_property": ["The learned potential PET-OMat, relaxations of a supercell with a vacancy (83 atoms, 2 defect positions): 33 s on 16 vCPUs (AMD EPYC).", "r²SCAN relaxation in a fixed cell, 3 runs (18 k-points): from 51 s (83 atoms, 5 steps) to 62 s (84 atoms, 6 steps) on 16 vCPUs, summing to 2.8 min.", "r²SCAN single point, 8 runs: from 35 s (14 atoms, 960 k-points) to 5.3 min (83 atoms, 160 k-points) on 16 vCPUs, summing to 14 min.", "r²SCAN single point (14 atoms, 108 k-points): 22 s on 4 vCPUs (Intel Xeon).", "Together these used 4.7 vCPU-hours.", "Its runs, timed or not, include those on the perfect crystal, but not any shared ones behind its element's energy."]}}